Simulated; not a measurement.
{"material": "amorphous SiO₂/largely crystalline HfO₂ with an oxide layer of 50% Mg and 50% Sc, at 10.9×10¹⁴ cations/cm²", "family": "thinner and thicker dipole layers between amorphous silica and largely crystalline hafnia", "design": {"dopant": "Sc", "codopant": "Mg", "share": 50, "cations": 12}, "added_cations_1e14_per_cm2": {"Mg": 5.44, "Sc": 5.44}, "method": "Learned potentials made this structure. NEP89 quenched the two films, and PET-MAD relaxed them, and then, with every mass set to 25 u, melted the middle of the stack at 5000 K, held it at 3200 K for 4.5 ps, cooled it to 1400 K in 9 ps and then to 100 K, and relaxed it. r²SCAN at 500 eV (PAW, Γ point, dipole correction) then relaxed it for up to 12 steps, towards 0.12 eV/Å. Atoms tagged 0 stayed where the potentials put them, and those tagged 2 moved as one body. The undoped stacks' and crystalline oxides' values were calculated beforehand in the DFT code, with the same PAW files. A threshold shift is the vacuum step of a blank, which is the same stack with a layer of HfO₂, less this stack's. The blank's layer has as many cations as this one. What HSE06 adds to the blank is taken from a blank with eight. No cell was tested for whether bonds still join the silica to the hafnia.", "check_against_measurements": "At this dose the method failed its check. With La, Al and Y, mean shifts from the blank were 0.37 V off, where predicting no shift gives 0.29, though the three came out in the measured order. From the stack with no layer, which wasn't the check's zero, they were 0.20 V off. The measured values were interpolated or scaled from other doses, and the other elements and quantities are unchecked at this one. Measured with Mg alone, in other stacks: −0.2 V (Ritzenthaler et al., ICICDT 2015) and −0.5 V (Sato et al., VLSI Symposium 2008), both at unknown doses. Measured with Sc alone, in other stacks: −0.05 V for a whole film of its oxide, with fixed charge taken out (Adachi et al., ECS Transactions 11(4), 157, 2007).", "limits": "There is no silicon channel, gate metal or fixed charge, and the layer was put at the interface by hand. The potentials have no explicit long-range electrostatics. PET-MAD's energies favour large dipoles more than r²SCAN's do, so it probably exaggerates differences between layers. The slab's free faces can set its gap. The melt's height is fixed by an assumed volume for each oxide, which the added thickness mostly repeats.", "note": "This is one small glass. Its step scatters from glass to glass by 0.6 to 1.2 V, depending on the layer, so only the mean of many is a prediction. A state's shares are as the DFT code divides it among the atoms, and another division would give other shares.", "zero_of_the_shifts": "The blank only adds HfO₂ to HfO₂, which should shift nothing, yet its vacuum step lies 0.41 ± 0.05 V from that of the stack with no layer, for an unknown cause. So the zero of these shifts is unsure by about that much, and those from the blank were mostly more negative than the measured ones.", "threshold_shift_of_all_cells_V": {"mean": -0.558, "standard_error": 0.078, "cells": 127, "mean_from_the_stack_with_no_layer": -0.146}, "r2SCAN": {"vacuum_step_hafnia_less_silica_eV": -0.255, "slab_gap_eV": 3.467, "highest_filled_state_shares": {"O": 0.94, "Si": 0.0, "Hf": 0.04, "Sc": 0.01, "Mg": 0.01}, "lowest_empty_state_shares": {"O": 0.54, "Si": 0.44, "Hf": 0.0, "Sc": 0.03, "Mg": 0.0}, "threshold_shift_V": -1.6, "largest_force_left_eV_per_angstrom": 0.067, "dopants": {"Mg": {"effective_coordination_number": 4.73, "oxygen_bond_angstrom": 2.05, "share_of_its_oxygens_on_Si": 0.48, "share_of_its_oxygens_on_Hf": 0.52}, "Sc": {"effective_coordination_number": 5.54, "oxygen_bond_angstrom": 2.132, "share_of_its_oxygens_on_Si": 0.33, "share_of_its_oxygens_on_Hf": 0.67}}, "Si_O_Si_bridges": 40, "oxygens_on_one_Si": 15, "O_O_bonds": 0}, "structure_from_the_learned_potentials": {"cell_angstrom": [10.5, 10.5, 30.0], "elements": "O O Si O O Si O Si Si O O O Si O O O O O O O O O O Si O O O O O Si Si O Si Si O O O O Si O O O O Si Si O Si Si Si O O Si Si O Si O O O Si O O O Si O Si O O Si O O O Si O O Hf O O O Hf O Hf O O O O O O Hf O O Hf O O O O O Hf O Hf O Hf O Hf O Hf Hf O Hf Hf Hf O Hf O O Hf O O Hf O Hf O Hf O O O O O O O O Hf Hf O Hf O O O O Hf O Hf O O O Sc O O O O Sc O Mg Mg O O Sc Mg Mg Sc O Sc O O O O O O Mg Sc O Mg", "tags": "101110010000011110111100011001100101111000100010100000101101001000011010121221211211122112111121122211222212222121212122112212211112111222211212111111111111111111111111111", "positions_angstrom": [[7.02, 6.771, 13.928], [4.267, 9.809, 9.08], [2.2, 3.288, 13.133], [7.861, 10.096, 18.841], [10.208, 1.24, 12.007], [1.011, 0.326, 7.032], [6.202, 9.382, 7.159], [7.018, 1.532, 13.352], [4.406, 6.244, 7.501], [1.91, 1.123, 5.931], [3.037, 5.492, 7.892], [6.726, 3.792, 5.472], [10.164, 8.204, 6.92], [1.142, 6.375, 10.294], [8.589, 9.494, 11.431], [3.221, 2.452, 15.524], [0.658, 4.457, 16.154], [7.624, 4.59, 7.89], [2.272, 10.11, 11.009], [5.526, 1.009, 13.06], [1.228, 4.305, 12.157], [2.796, 2.13, 12.225], [8.337, 10.475, 8.15], [10.288, 6.881, 9.461], [7.386, 8.302, 9.198], [1.789, 3.932, 9.592], [6.802, 7.352, 11.47], [5.408, 3.419, 7.753], [9.9, 5.67, 8.455], [4.956, 10.17, 13.753], [5.979, 7.418, 12.879], [10.489, 1.35, 7.738], [3.357, 1.663, 6.458], [1.881, 5.002, 10.802], [8.288, 2.269, 6.818], [3.458, 5.12, 11.194], [4.548, 6.661, 12.918], [9.193, 4.467, 14.248], [7.978, 8.153, 10.717], [9.252, 4.658, 5.968], [2.946, 2.609, 7.739], [0.332, 9.541, 6.307], [5.514, 8.947, 12.914], [2.288, 4.052, 8.067], [7.985, 3.82, 6.5], [8.599, 2.178, 9.454], [7.923, 3.008, 10.711], [4.647, 9.438, 7.539], [2.774, 10.12, 9.57], [0.233, 6.815, 6.285], [1.908, 10.267, 8.257], [6.268, 4.406, 8.743], [8.918, 1.454, 8.056], [4.84, 5.424, 6.135], [9.57, 4.709, 15.809], [10.433, 8.205, 8.534], [3.339, 4.397, 13.711], [6.561, 3.721, 10.135], [7.622, 9.087, 7.813], [9.22, 7.124, 10.618], [4.16, 0.255, 6.686], [5.475, 5.844, 8.71], [9.37, 10.455, 12.535], [4.175, 7.852, 7.292], [10.364, 5.351, 6.923], [8.543, 8.26, 6.76], [1.026, 4.237, 7.066], [4.398, 5.094, 12.543], [3.36, 10.383, 14.001], [4.233, 2.712, 5.542], [7.489, 1.969, 11.869], [5.255, 3.833, 6.157], [0.086, 4.183, 20.869], [6.636, 0.781, 24.468], [6.707, 9.722, 17.07], [6.639, 4.28, 24.478], [1.385, 0.779, 24.469], [7.904, 7.606, 19.742], [2.68, 9.521, 24.1], [5.374, 9.362, 18.763], [6.704, 6.089, 20.336], [9.406, 2.529, 22.709], [5.694, 0.655, 20.734], [2.747, 1.01, 17.65], [8.465, 8.744, 16.427], [9.078, 7.781, 24.521], [6.684, 6.027, 22.516], [4.061, 4.515, 19.204], [5.373, 4.413, 20.899], [6.681, 9.531, 22.511], [1.232, 5.888, 20.322], [0.277, 2.453, 18.615], [1.07, 2.55, 14.041], [5.532, 7.781, 20.956], [6.685, 2.537, 22.514], [9.027, 6.151, 16.369], [7.062, 2.552, 16.696], [1.433, 6.025, 22.516], [2.683, 2.525, 24.102], [6.637, 7.782, 24.47], [6.731, 9.28, 20.342], [7.797, 4.484, 19.999], [7.932, 9.527, 24.095], [4.153, 9.523, 22.709], [0.019, 0.779, 22.995], [7.933, 2.527, 24.099], [5.341, 6.069, 18.822], [7.933, 6.028, 24.102], [2.682, 6.023, 24.104], [0.018, 7.778, 22.996], [3.826, 7.775, 24.526], [4.234, 0.664, 19.123], [3.831, 4.273, 24.528], [0.055, 9.692, 18.796], [5.267, 7.775, 22.999], [10.489, 5.78, 18.737], [4.155, 6.025, 22.716], [9.394, 0.841, 18.212], [1.384, 7.775, 24.472], [0.022, 4.278, 22.999], [2.673, 0.956, 20.411], [1.326, 9.649, 20.403], [9.077, 0.775, 24.52], [9.404, 9.529, 22.703], [5.967, 7.823, 16.792], [3.825, 0.77, 24.522], [1.435, 2.535, 22.515], [2.553, 4.147, 20.441], [5.557, 1.038, 17.306], [0.115, 0.824, 20.884], [4.188, 7.646, 17.77], [5.272, 4.277, 23.003], [8.778, 4.094, 11.529], [1.312, 2.498, 20.427], [0.29, 0.613, 16.537], [4.158, 2.528, 22.715], [1.431, 9.526, 22.512], [9.081, 4.276, 24.522], [5.267, 0.775, 22.996], [0.566, 7.776, 20.841], [3.93, 4.329, 15.888], [1.388, 4.278, 24.477], [2.775, 9.169, 19.124], [9.405, 6.028, 22.712], [9.606, 7.55, 17.891], [7.065, 2.5, 14.633], [7.914, 2.248, 18.741], [5.674, 4.026, 16.626], [8.165, 0.782, 16.534], [1.616, 9.586, 17.342], [5.663, 10.14, 15.225], [9.397, 10.196, 15.306], [7.639, 4.958, 13.081], [2.74, 6.318, 19.024], [3.458, 9.165, 16.62], [1.688, 0.583, 12.837], [1.586, 5.896, 17.259], [9.344, 4.018, 18.903], [6.608, 2.774, 20.321], [3.496, 6.23, 16.435], [3.941, 0.61, 16.015], [2.846, 3.959, 17.578], [10.466, 9.801, 13.564], [8.774, 3.658, 16.809], [5.802, 4.412, 12.683], [8.178, 0.349, 13.65], [4.852, 2.63, 19.196], [7.474, 7.133, 15.747], [1.482, 2.475, 16.677], [0.85, 7.771, 17.062], [10.036, 3.248, 12.82]]}, "structure_after_r2SCAN": {"cell_angstrom": [10.5, 10.5, 30.0], "elements": "O O Si O O Si O Si Si O O O Si O O O O O O O O O O Si O O O O O Si Si O Si Si O O O O Si O O O O Si Si O Si Si Si O O Si Si O Si O O O Si O O O Si O Si O O Si O O O Si O O Hf O O O Hf O Hf O O O O O O Hf O O Hf O O O O O Hf O Hf O Hf O Hf O Hf Hf O Hf Hf Hf O Hf O O Hf O O Hf O Hf O Hf O O O O O O O O Hf Hf O Hf O O O O Hf O Hf O O O Sc O O O O Sc O Mg Mg O O Sc Mg Mg Sc O Sc O O O O O O Mg Sc O Mg", "tags": "101110010000011110111100011001100101111000100010100000101101001000011010121221211211122112111121122211222212222121212122112212211112111222211212111111111111111111111111111", "positions_angstrom": [[6.872, 6.748, 13.866], [4.267, 9.809, 9.08], [2.082, 3.254, 13.085], [7.586, 10.083, 18.772], [10.079, 1.222, 11.936], [1.011, 0.326, 7.032], [6.202, 9.382, 7.159], [6.863, 1.511, 13.288], [4.406, 6.244, 7.501], [1.91, 1.123, 5.931], [3.037, 5.492, 7.892], [6.726, 3.792, 5.472], [10.164, 8.204, 6.92], [1.143, 6.389, 10.27], [8.481, 9.464, 11.423], [3.014, 2.436, 15.369], [0.408, 4.431, 16.067], [7.624, 4.59, 7.89], [2.217, 10.055, 10.987], [5.402, 0.953, 12.909], [1.138, 4.304, 12.11], [2.658, 2.104, 12.158], [8.337, 10.475, 8.15], [10.288, 6.881, 9.461], [7.386, 8.302, 9.198], [1.724, 3.92, 9.563], [6.75, 7.274, 11.417], [5.408, 3.419, 7.753], [9.9, 5.67, 8.455], [4.819, 10.13, 13.624], [5.864, 7.388, 12.792], [10.489, 1.35, 7.738], [3.357, 1.663, 6.458], [1.817, 4.983, 10.774], [8.288, 2.269, 6.818], [3.399, 5.081, 11.114], [4.429, 6.639, 12.832], [8.996, 4.422, 14.177], [7.936, 8.108, 10.713], [9.252, 4.658, 5.968], [2.946, 2.609, 7.739], [0.332, 9.541, 6.307], [5.408, 8.92, 12.776], [2.288, 4.052, 8.067], [7.985, 3.82, 6.5], [8.599, 2.178, 9.454], [7.885, 2.991, 10.69], [4.647, 9.438, 7.539], [2.768, 10.096, 9.569], [0.233, 6.815, 6.285], [1.908, 10.267, 8.257], [6.268, 4.406, 8.743], [8.918, 1.454, 8.056], [4.84, 5.424, 6.135], [9.324, 4.682, 15.744], [10.433, 8.205, 8.534], [3.228, 4.377, 13.622], [6.524, 3.689, 10.113], [7.622, 9.087, 7.813], [9.207, 7.114, 10.61], [4.16, 0.255, 6.686], [5.475, 5.844, 8.71], [9.245, 10.455, 12.501], [4.175, 7.852, 7.292], [10.364, 5.351, 6.923], [8.543, 8.26, 6.76], [1.026, 4.237, 7.066], [4.299, 5.066, 12.478], [3.223, 10.34, 13.849], [4.233, 2.712, 5.542], [7.406, 1.972, 11.836], [5.255, 3.833, 6.157], [-0.265, 4.154, 20.715], [6.272, 0.754, 24.325], [6.461, 9.701, 16.994], [6.275, 4.254, 24.335], [1.021, 0.752, 24.326], [7.566, 7.587, 19.637], [2.316, 9.495, 23.957], [5.08, 9.351, 18.635], [6.37, 6.074, 20.208], [9.042, 2.502, 22.566], [5.351, 0.633, 20.607], [2.489, 0.989, 17.482], [8.224, 8.722, 16.352], [8.714, 7.754, 24.378], [6.32, 6.001, 22.373], [3.739, 4.501, 19.099], [5.028, 4.395, 20.766], [6.317, 9.504, 22.368], [0.907, 5.86, 20.187], [0.007, 2.44, 18.474], [0.91, 2.542, 13.957], [5.177, 7.762, 20.81], [6.321, 2.511, 22.371], [8.782, 6.128, 16.275], [6.807, 2.525, 16.631], [1.069, 5.998, 22.373], [2.319, 2.498, 23.959], [6.273, 7.755, 24.327], [6.405, 9.253, 20.229], [7.453, 4.462, 19.875], [7.568, 9.501, 23.952], [3.789, 9.497, 22.566], [-0.345, 0.752, 22.852], [7.569, 2.5, 23.956], [5.028, 6.042, 18.684], [7.569, 6.001, 23.958], [2.318, 5.996, 23.961], [-0.346, 7.751, 22.852], [3.462, 7.748, 24.384], [3.932, 0.649, 18.997], [3.467, 4.247, 24.385], [-0.224, 9.641, 18.638], [4.903, 7.749, 22.856], [10.185, 5.767, 18.606], [3.791, 5.999, 22.573], [9.128, 0.82, 18.134], [1.021, 7.748, 24.328], [-0.342, 4.252, 22.856], [2.339, 0.938, 20.25], [1.014, 9.616, 20.257], [8.714, 0.749, 24.377], [9.04, 9.502, 22.56], [5.708, 7.813, 16.698], [3.462, 0.743, 24.379], [1.071, 2.508, 22.372], [2.213, 4.116, 20.305], [5.298, 1.012, 17.182], [-0.235, 0.793, 20.715], [3.91, 7.63, 17.656], [4.908, 4.251, 22.86], [8.713, 4.104, 11.481], [0.984, 2.472, 20.296], [0.035, 0.604, 16.43], [3.794, 2.501, 22.572], [1.067, 9.499, 22.37], [8.717, 4.249, 24.379], [4.903, 0.749, 22.854], [0.243, 7.751, 20.683], [3.704, 4.314, 15.801], [1.024, 4.251, 24.334], [2.483, 9.146, 18.992], [9.042, 6.001, 22.569], [9.376, 7.559, 17.788], [6.828, 2.46, 14.573], [7.634, 2.219, 18.654], [5.446, 4.018, 16.516], [7.916, 0.757, 16.456], [1.363, 9.575, 17.196], [5.48, 10.102, 15.106], [9.173, 10.169, 15.246], [7.524, 4.972, 12.998], [2.429, 6.295, 18.9], [3.207, 9.154, 16.478], [1.554, 0.547, 12.759], [1.326, 5.882, 17.128], [9.042, 4.015, 18.824], [6.281, 2.753, 20.201], [3.24, 6.208, 16.311], [3.728, 0.587, 15.874], [2.594, 3.919, 17.449], [10.333, 9.805, 13.529], [8.514, 3.635, 16.724], [5.706, 4.396, 12.592], [8.038, 0.348, 13.596], [4.548, 2.61, 19.056], [7.224, 7.104, 15.704], [1.233, 2.446, 16.553], [0.606, 7.751, 16.924], [9.916, 3.257, 12.799]]}, "run_times": ["melt and quench of 2 cells with the learned potential PET-MAD, 64 runs (171 atoms): 2,186 to 6,576 s each on 4 vCPUs (AMD EPYC, Intel Xeon).", "r²SCAN relaxation, 127 runs (171 atoms): 106 to 808 s each on 16 vCPUs (AMD EPYC, Intel Xeon).", "HSE06 single point, 4 runs (171 atoms): 643 to 748 s each on 16 vCPUs (AMD EPYC)."]}